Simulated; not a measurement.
{"formula": "YPd2Ga3", "space_group": "Cmcm", "property": "Bader charges", "method": {"name": "r²SCAN, with Bader's analysis of the density", "program": "our DFT code", "known_error": "In our tests on over 100 crystals, our DFT code's and VASP's mean charges of an element differed by 0.01 e in the median, and by about 0.3 e at most, in perchlorates, where our DFT code's match a calculation with all the electrons."}, "notes": ["Sites are numbered by element in the order of the structure's list, and are given only where an element's atoms differ by 0.05 e or more.", "A Bader charge is not an oxidation state: in a salt it's usually smaller, and in an alloy it also counts how the atoms share the space.", "Our own script averages the atoms' charges, and gives any maximum of the density on a bond between two like atoms of a non-metal or metalloid to those atoms.", "Electrons between the atoms, as in an electride, count as an atom's unless the density has a maximum there."], "values": {"mean_charges_e": {"Y": 1.71, "Pd": -0.85, "Ga": 0.0}, "charges_of_unlike_sites_e": {"Ga1": 0.1, "Ga2": -0.05}, "mean_basin_volumes_Å3": {"Y": 16.5, "Pd": 20.0, "Ga": 16.6}}, "structure": {"cell": {"a": 9.379, "b": 8, "c": 5.671}, "sites": [["Y", "4c", 0, 0.156, 0.25], ["Pd", "8e", 0.2754, 0, 0], ["Ga", "4c", 0, 0.5271, 0.25], ["Ga", "8g", 0.1538, 0.7859, 0.25]], "relaxed_in": "r²SCAN", "starting_structure": "a calculated one from the Alexandria database"}, "ground_state": {"method": "r²SCAN", "program": "our DFT code", "energy_above_hull_meV_per_atom": 85, "magnetic_order": "none"}, "notes_on_the_results": {"notes": ["The remaining notes are on the crystal's structure and ground state.", "Another structure of this formula, one built by analogy with a form of CePd₂Ga₃, in space group P6/mmm, lies 78 meV per atom below the crystal."]}, "run_times": {"this_property": ["Our DFT code, r²SCAN single point with Bader charges (12 atoms, 420 k-points): 20 s on 16 vCPUs (Intel Xeon)."]}}